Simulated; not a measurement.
{"formula": "CuV2O6", "space_group": "P-1", "property": "lattice thermal conductivity", "of": {"temperature_K": 300}, "method": {"name": "the phonons' Boltzmann equation by relaxation times, with three-phonon and isotope scattering but none by spins, and wave-like tunnelling between branches, on forces from r²SCAN", "program": "The DFT code and phono3py 4.13, with our own scripts for the force constants", "known_error": "In our tests near 300 K, some in PBEsol, crystals that were too anharmonic for this method or had imaginary modes came out at 0.3 to 4 times the measured value."}, "notes": ["The crystal is taken as perfectly ordered, and any mixing of its elements on one kind of site, as in a solid solution, would usually lower the conductivity, and greatly if their masses differ widely.", "Wavevectors q are in the reciprocal axes of the conventional cell.", "The remaining notes are on the crystal's structure and ground state.", "r²SCAN can choose the wrong magnetic order, or give one to a crystal that really has none."], "caution": "Some of these results are doubtful; see the notes after them.", "values": {"conductivity_W_per_m_K": null}, "structure": {"cell": {"a": 3.592, "b": 4.904, "c": 6.681, "alpha": 77.6, "beta": 86.51, "gamma": 73.87}, "sites": [["Cu", "1a", 0, 0, 0], ["V", "2i", 0.2122, 0.548, 0.681], ["O", "2i", 0.081, 0.8651, 0.752], ["O", "2i", 0.2856, 0.2825, 0.8877], ["O", "2i", 0.2733, 0.4688, 0.3986]], "relaxed_in": "r²SCAN", "starting_structure": "a calculated one from the Materials Project"}, "ground_state": {"method": "r²SCAN", "program": "dft", "energy_above_hull_meV_per_atom": 0, "magnetic_order": "ferromagnetic", "kind_of_order_is_decided_in_this_method": false}, "notes_on_the_results": {"notes": ["The conductivity isn't settled, since the fitted force constants give imaginary phonons, among them one of 26i cm⁻¹ at q = (0, 0, 1/2) (in the Brillouin zone of P-1), with 46% of its kinetic energy on O, 35% on V and 19% on Cu, so the crystal may be unstable at 0 K in this method, though the fit's error can be as large in a soft mode.", "With the imaginary modes simply left out, phono3py gives 5.6 W/(m K) at 300 K, as a mean over directions, with principal values from 3.0 to 7.9. That is by relaxation times and tunnelling, and without four-phonon scattering. It may be far off, and counts as no value. In our test in DFT, five real crystals with modes of up to 110i cm⁻¹ came out at 0.3 to 1.9 times their measured conductivities.", "Heat that the spins carry is left out, and so is their scattering of phonons.", "A separate calculation of its harmonic spectrum, by frozen waves, found no imaginary mode at its own wavevectors.", "The remaining notes are on the crystal's structure and ground state.", "The magnetic order is undecided, since the lowest states are too close to rank with confidence.", "The gap depends on the order: in r²SCAN and on the same k-points, another state, with opposed spins and no net moment, has a gap that is 0.07 eV wider.", "Without a U, the gap in r²SCAN of a compound with moments on an open d shell can be several times too narrow."]}, "run_times": {"this_property": ["Drawing of randomly displaced supercells: 2 s on 4 vCPUs (AMD EPYC).", "r²SCAN single point, 162 runs (spin-polarised): from 20 s (27 atoms, 24 k-points) to 3.2 min (45 atoms, 3×3×3 k-mesh) on 16 vCPUs, summing to 2.3 h.", "PBEsol+U single point, 4 runs (9 atoms, spin-polarised): from 10 s (105 k-points) to 20 s (60 k-points, light settings) on 4 vCPUs, summing to 55 s.", "PBEsol+U single point (9 atoms, 378 k-points, spin-polarised): 26 s on 16 vCPUs (Intel Xeon).", "PBEsol+U search for the lowest filling of the orbitals, 2 runs (9 atoms, 24 k-points, spin-polarised, light settings): 10 to 25 s each on 4 vCPUs (Intel Xeon).", "PBEsol+U relaxation (9 atoms, 105 k-points, spin-polarised, 11 steps): 82 s on 16 vCPUs (Intel Xeon).", "PBEsol+U single point with band energies, 3 runs (9 atoms, 378 k-points, spin-polarised): from 30 s (bands at 30 k-points) to 35 s (bands at 67 k-points) on 16 vCPUs (AMD EPYC), summing to 1.7 min.", "PBEsol+U DFPT permittivity and Born charges with their ground state (9 atoms, 140 k-points, 336-point k-mesh for the field's response in a reduced basis, spin-polarised): 3.3 min on 16 vCPUs (Intel Xeon).", "phono3py, harmonic phonons, after a fit of force constants to given forces (9 atoms, 1,155 q-points): 74 s on 16 vCPUs (AMD EPYC).", "phono3py, phonon Boltzmann transport by relaxation times with three-phonon scattering, after a fit of force constants to given forces (9 atoms, 1,155 q-points): 7.6 min on 16 vCPUs (AMD EPYC).", "Together these used 41 vCPU-hours."]}}